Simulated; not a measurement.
{"formula": "Fe2Pd6Cu", "space_group": "Fmmm", "property": "relaxed structure and formation energy", "method": {"name": "r²SCAN", "program": "dft", "known_error": "On magnetic metals in our tests, it missed measured formation enthalpies by 0.08 eV per atom and volumes by 2% on average. Its competing phases and elements may have used any of our builds. Put on one zero, their energies agreed within 0.13 meV per atom in nine of ten, but about one magnetic run in fifty ended in another state."}, "notes": ["A learned potential took the relaxation's first steps, and DFT finished it. No distortion of lower symmetry was looked for, except any that an order of spins or orbitals brings, so the crystal may be unstable against one.", "The hull is built from a list of measured and predicted phases of these elements, in the same method. Most of those were relaxed by a learned potential and then loosely by DFT, which in a few left the potential's cell as it was.", "In our tests the cohesive energies of 22 transition metals missed by 0.4 eV per atom on average, and a compound carries its elements' errors in proportion.", "The states at the Fermi level are averaged over about 0.1 eV.", "A label such as Pd1 counts that element's sites, in the structure's order.", "The formation energy is relative to ferromagnetic bcc Fe, fcc Pd (ferromagnetic in r²SCAN, unlike the real metal; the moments lower that metal by about 10 meV per Pd atom) and fcc Cu.", "Our list of phases has no other structure of this formula, so none was compared.", "r²SCAN puts the magnetic metals Cr, Fe and Co too low in energy beside many of their compounds, so one that has been made can seem unstable, most of all where that element is among its competing phases. In our tests, the formation energies of CoSb, Co₂P, Zr₂Co, HfCo₂, FeGe, FeSi and Cr₃Si lay about 0.1 to 0.2 eV per atom above measured ones, but those of Pt's alloys with Cr or Fe (CrPt₃, FePt, FePt₃ and Fe₃Pt) lay about as far below.", "r²SCAN can give a metal moments that are too large, or that the real one lacks, and can choose the wrong order."], "structure": {"cell": {"a": 3.986, "b": 10.681, "c": 11.931}, "sites": [["Fe", "8i", 0, 0, 0.3409], ["Pd", "8h", 0, 0.3406, 0], ["Pd", "16m", 0, 0.1536, 0.1688], ["Cu", "4a", 0, 0, 0]], "relaxed_in": "r²SCAN", "before_relaxation": {"source": "a calculated one from the Alexandria database", "space_group": "Fmmm", "cell": {"a": 3.963, "b": 11.074, "c": 11.879}, "sites": [["Fe", "8i", 0, 0, 0.3366], ["Pd", "8h", 0, 0.3411, 0], ["Pd", "16m", 0, 0.1561, 0.1679], ["Cu", "4a", 0, 0, 0]]}}, "values": {"formation_energy_eV_per_atom": -0.164, "energy_above_hull_meV_per_atom": 0, "cohesive_energy_eV_per_atom": 4.37, "band_gap_eV": 0.0, "states_at_fermi_level_per_eV_per_atom": 0.55, "unenhanced_sommerfeld_coefficient_mJ_per_K2_per_mol_of_atoms": 1.3, "density_g_per_cm3": 10.64, "volume_Å3_per_atom": 14.11, "magnetic_order": "ferromagnetic", "kind_of_order_is_decided_in_this_method": true, "net_moment_μB_per_formula_unit": 8.66, "dimensions_of_bonding": 3, "is_polar": false, "nearest_neighbours_Å": {"Fe–Pd": 2.55, "Pd–Cu": 2.6}, "neighbours": {"Fe": "8 Pd (2 at 2.55, 4 at 2.58 and 2 at 2.63 Å), 2 Cu at 2.75 Å and 2 Fe at 2.95 Å [cuboctahedron]", "Pd1": "2 Fe at 2.55 Å, 2 Cu at 2.62 Å and 8 Pd (2 at 2.78, 4 at 2.83 and 2 at 2.84 Å) [cuboctahedron]", "Pd2": "3 Fe (2 at 2.58 and 1 at 2.63 Å), 1 Cu at 2.60 Å and 8 Pd at 2.78 to 2.87 Å", "Cu": "8 Pd (4 at 2.60 and 4 at 2.62 Å) and 4 Fe at 2.75 Å [cuboctahedron]"}, "shortest_distances_of_other_pairs_Å": {"Cu–Cu": 3.99}, "lowest_mixture_of_other_formulas": [{"formula": "FePd3Cu", "space_group": "Cmcm", "share_of_atoms": 0.556, "formation_energy_eV_per_atom": -0.164, "structure_is_by_analogy": true}, {"formula": "Fe2Pd7", "space_group": "Fmmm", "share_of_atoms": 0.333, "formation_energy_eV_per_atom": -0.157, "structure_is_by_analogy": true}, {"formula": "FePd2", "space_group": "I4/mmm", "share_of_atoms": 0.111, "formation_energy_eV_per_atom": -0.161, "structure_is_from": "Alexandria"}], "energy_above_that_mixture_meV_per_atom": -2}, "notes_on_the_results": {"notes": ["The relaxed crystal is itself among the listed phases, one from Alexandria."]}, "run_times": {"relaxation_and_ground_state": ["The learned potential PET-OMat, first guess at the structure, which DFT may not use (9 atoms): 7 s on 4 vCPUs (AMD EPYC).", "r²SCAN single point, 6 runs (9 atoms): from 11 s (81 k-points, spin-polarised) to 38 s (375 k-points, spin-polarised, light settings) on 4 vCPUs (AMD EPYC), summing to 2.5 min.", "r²SCAN single point, 13 runs (spin-polarised): from 14 s (18 atoms, 192 k-points, light settings) to 1.8 min (36 atoms, 324 k-points) on 16 vCPUs (AMD EPYC), summing to 6.9 min.", "r²SCAN relaxation, 4 runs (spin-polarised): from 22 s (9 atoms, 375 k-points, 6 steps) to 2.4 min (36 atoms, 324 k-points, 4 steps) on 16 vCPUs (AMD EPYC), summing to 4.4 min.", "r²SCAN single point with band energies (9 atoms, 1,296 k-points, bands at 259 k-points, spin-polarised): 39 s on 16 vCPUs (AMD EPYC).", "Together these used 3.4 vCPU-hours."]}}